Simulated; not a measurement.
{"material": "amorphous Si₀.₉La₀.₁O₁.₆₇N₀.₁₉ on GaN", "family": "amorphous insulators on GaN and silicon carbide", "design": {"channel": "GaN", "host": "Si", "guest": "La", "share": 0.1, "nitrogen": 0.1}, "what": "one cell of amorphous Si₀.₉La₀.₁O₁.₆₇N₀.₁₉", "formula": "La4N8O66Si36", "method": "Quenched from the melt with the learned potential PET-MAD, which also gave the vibrations, and relaxed with its cell in r²SCAN (our DFT code). The gap with vibrations is from one snapshot, so its difference from the gap at rest is noisy. A gap is at Γ. It passes over one filled level for every 20 anions, and up to as many empty ones that are spread over fewer than ten atoms. The optical permittivity is from r²SCAN in VASP.", "check_against_measurements": {"summary": "Barriers for holes were compared with 18 photoemission values from three groups, mostly of simple oxides on GaN. A change of insulator within one group's values was 0.63 eV off, against 1.03 eV for predicting no change, but among the metal oxides alone it was hardly better than predicting no change. Barriers for electrons failed the same check (1.6 eV off, no better than no change), and oxynitrides, the interface's own dipole and the other properties are unchecked.", "properties": {"barrier for holes": {"bar": "missed, with an error in a change of 0.63 eV, where 0.5 was allowed and predicting no change gives 1.03", "least_change_taken_as_resolved": "0.65 eV"}}, "failed": {"barrier for electrons": "an error in a change of 1.63 eV, against a bar of 0.50 and 1.60 for predicting no change"}}, "known_limit": "Against 12 measured cases on GaN and SiC, ten of this method's conduction edges were within about 0.8 eV, as often high as low. MgO's was about 3 eV too low, and that of an oxide of Al and Ti 1.5 eV too high. So a change in the barrier for electrons between insulators was no better than predicting none.", "caveats": ["By our own rule, a cell is partly crystallised if its cations' strongest Bragg peak is over half a perfect crystal's. Glassy ones have 0.15 to 0.4 of it, and some lie between.", "The hybrid's gaps of these glasses can miss those of real films by about 2 eV either way. Silica's is 9.9 eV against a measured 8.9 (Afanas'ev and Stesmans, 2000), and MgO's barriers on GaN are 2.3 eV for holes and 0.1 for electrons, against a measured 1.2 and 2.8 (Supardan and colleagues, 2019)."], "quench_ps": 13.8, "partly_crystallised": false, "density_g_cm3": 2.731, "optical_permittivity_zz": 2.415, "gap_ev": {"r2scan": 3.757, "hse06": 4.943, "dielectric_dependent_pbe0": 7.143, "dielectric_dependent_pbe0_with_vibrations": 7.59}, "cations": {"La": {"anions_around": 6.0, "median_bond_angstrom": 2.623}, "Si": {"anions_around": 4.0, "median_bond_angstrom": 1.632}}, "largest_force_left_ev_angstrom": 0.059, "structure_from_learned_potential": {"lattice_angstrom": [[11.835, 0.0, 0.0], [0.0, 11.835, 0.0], [0.0, 0.0, 11.835]], "sites_fractional": [["O", 0.8824, 0.2377, 0.6649], ["La", 0.1907, 0.5396, 0.5417], ["N", 0.3713, 0.0848, 0.3932], ["O", 0.4945, 0.2984, 0.0382], ["Si", 0.5213, 0.324, 0.1691], ["O", 0.5563, 0.8501, 0.088], ["Si", 0.7392, 0.8482, 0.4538], ["O", 0.6574, 0.3209, 0.1637], ["Si", 0.8359, 0.497, 0.2655], ["O", 0.1014, 0.5568, 0.923], ["O", 0.0588, 0.2289, 0.2064], ["Si", 0.254, 0.6902, 0.1395], ["O", 0.3786, 0.2146, 0.6806], ["Si", 0.7667, 0.0114, 0.8936], ["O", 0.6001, 0.1619, 0.4054], ["O", 0.606, 0.7306, 0.7317], ["Si", 0.202, 0.9099, 0.049], ["Si", 0.375, 0.3459, 0.714], ["N", 0.6634, 0.2918, 0.7361], ["Si", 0.8522, 0.6892, 0.1243], ["O", 0.0878, 0.6533, 0.6602], ["O", 0.865, 0.2942, 0.0877], ["O", 0.3631, 0.8358, 0.7338], ["O", 0.781, 0.4884, 0.141], ["O", 0.091, 0.5738, 0.3831], ["Si", 0.64, 0.8103, 0.8338], ["O", 0.2482, 0.83, 0.1502], ["O", 0.7934, 0.1172, 0.8128], ["Si", 0.0032, 0.8723, 0.4013], ["N", 0.7475, 0.8986, 0.8074], ["O", 0.4455, 0.3604, 0.8273], ["Si", 0.4694, 0.4378, 0.4906], ["O", 0.0515, 0.7833, 0.3064], ["N", 0.8439, 0.449, 0.7732], ["O", 0.5202, 0.0364, 0.5656], ["O", 0.9106, 0.6245, 0.2441], ["O", 0.4486, 0.3094, 0.4442], ["Si", 0.5295, 0.617, 0.7367], ["Si", 0.3752, 0.775, 0.6108], ["O", 0.9231, 0.6157, 0.0319], ["O", 0.6158, 0.5152, 0.7647], ["Si", 0.2595, 0.8989, 0.7981], ["Si", 0.6398, 0.5963, 0.4088], ["O", 0.9224, 0.3938, 0.2814], ["La", 0.1769, 0.0957, 0.2745], ["Si", 0.7511, 0.1936, 0.6974], ["Si", 0.929, 0.351, 0.7264], ["O", 0.9798, 0.8158, 0.8998], ["O", 0.3738, 0.5103, 0.4081], ["O", 0.5176, 0.6248, 0.0542], ["O", 0.8857, 1.0, 0.9673], ["Si", 0.4, 0.3393, 0.9536], ["O", 0.2974, 0.0255, 0.5982], ["O", 0.2449, 0.8614, 0.9306], ["Si", 0.4689, 0.1905, 0.3752], ["Si", 0.7043, 0.4095, 0.8], ["O", 0.7174, 0.6947, 0.1461], ["O", 0.3066, 0.6679, 0.0167], ["O", 0.8751, 0.7453, 0.6866], ["Si", 0.5481, 0.9527, 0.9936], ["Si", 0.4009, 0.0019, 0.5068], ["O", 0.4621, 0.4405, 0.2123], ["Si", 0.2872, 0.1159, 0.6969], ["Si", 0.0535, 0.6511, 0.2801], ["N", 0.1209, 0.6342, 0.1521], ["O", 0.0474, 0.3892, 0.6455], ["O", 0.7054, 0.3984, 0.947], ["O", 0.6761, 0.73, 0.9408], ["O", 0.0528, 0.8297, 0.5202], ["O", 0.0549, 0.993, 0.3638], ["O", 0.3353, 0.6354, 0.2343], ["O", 0.0401, 0.4281, 0.0993], ["Si", 0.6356, 0.0654, 0.496], ["Si", 0.3286, 0.0937, 0.9565], ["N", 0.2873, 0.045, 0.824], ["O", 0.8886, 0.8195, 0.112], ["O", 0.4493, 0.046, 0.0004], ["O", 0.1621, 0.1814, 0.6879], ["O", 0.7287, 0.8699, 0.5871], ["Si", 0.8228, 0.8677, 0.6845], ["O", 0.532, 0.8847, 0.8761], ["Si", 0.4092, 0.5908, 0.9734], ["La", 0.9502, 0.6309, 0.8118], ["O", 0.4639, 0.2235, 0.2406], ["Si", 0.4308, 0.5523, 0.2866], ["N", 0.5846, 0.5104, 0.5031], ["Si", 0.9752, 0.3277, 0.1673], ["O", 0.4397, 0.6147, 0.8435], ["O", 0.2423, 0.3803, 0.7453], ["O", 0.2476, 0.0425, 0.0604], ["O", 0.027, 0.2909, 0.8198], ["Si", 0.0547, 0.5535, 0.0464], ["O", 0.3601, 0.4634, 0.9937], ["O", 0.4406, 0.655, 0.6315], ["Si", 0.7497, 0.3708, 0.0725], ["O", 0.3123, 0.2306, 0.9518], ["O", 0.7532, 0.5273, 0.3633], ["O", 0.7226, 0.1114, 0.5903], ["N", 0.1405, 0.8842, 0.725], ["Si", 0.9534, 0.8845, 0.0094], ["O", 0.9129, 0.9683, 0.6646], ["O", 0.0692, 0.9349, 0.0668], ["La", 0.0156, 0.0436, 0.7843], ["O", 0.3956, 0.4321, 0.6118], ["O", 0.4116, 0.8615, 0.5104], ["Si", 0.1277, 0.3102, 0.7288], ["O", 0.2477, 0.7375, 0.5685], ["O", 0.6727, 0.9613, 0.4116], ["O", 0.6862, 0.7253, 0.4286], ["Si", 0.1225, 0.7839, 0.6267], ["O", 0.6667, 0.0216, 0.9867], ["O", 0.5473, 0.6196, 0.305], ["Si", 0.6122, 0.7243, 0.0624], ["O", 0.8671, 0.8575, 0.403]]}, "structure_after_r2scan": {"lattice_angstrom": [[11.894, 0.264, -0.138], [0.264, 11.689, 0.041], [-0.138, 0.041, 11.97]], "sites_fractional": [["O", 0.8815, 0.2342, 0.6686], ["La", 0.1968, 0.5431, 0.5416], ["N", 0.3725, 0.0833, 0.3898], ["O", 0.4932, 0.2967, 0.0385], ["Si", 0.5236, 0.3231, 0.1679], ["O", 0.5589, 0.8585, 0.0849], ["Si", 0.7368, 0.8416, 0.4576], ["O", 0.6595, 0.3183, 0.1615], ["Si", 0.8372, 0.4957, 0.2648], ["O", 0.1077, 0.5436, 0.9327], ["O", 0.0623, 0.2183, 0.2102], ["Si", 0.2503, 0.693, 0.1403], ["O", 0.3802, 0.2142, 0.682], ["Si", 0.7652, 0.0105, 0.89], ["O", 0.5966, 0.1618, 0.4079], ["O", 0.6002, 0.7351, 0.7336], ["Si", 0.2031, 0.9152, 0.0416], ["Si", 0.3752, 0.3478, 0.7108], ["N", 0.662, 0.2965, 0.7347], ["Si", 0.856, 0.6886, 0.1217], ["O", 0.1002, 0.6549, 0.6691], ["O", 0.8696, 0.291, 0.0905], ["O", 0.3637, 0.8383, 0.7322], ["O", 0.7795, 0.4871, 0.1419], ["O", 0.0954, 0.5651, 0.3813], ["Si", 0.637, 0.814, 0.8339], ["O", 0.2434, 0.8358, 0.1487], ["O", 0.792, 0.116, 0.8098], ["Si", 0.9967, 0.8664, 0.4059], ["N", 0.7446, 0.8964, 0.8068], ["O", 0.4408, 0.3645, 0.8261], ["Si", 0.47, 0.4341, 0.4883], ["O", 0.049, 0.779, 0.3113], ["N", 0.8409, 0.4479, 0.7791], ["O", 0.5215, 0.0348, 0.5661], ["O", 0.913, 0.6209, 0.2425], ["O", 0.438, 0.3076, 0.4419], ["Si", 0.5261, 0.6225, 0.7446], ["Si", 0.3746, 0.7768, 0.611], ["O", 0.9243, 0.6087, 0.0328], ["O", 0.6122, 0.5173, 0.7722], ["Si", 0.2607, 0.9033, 0.7966], ["Si", 0.6406, 0.5903, 0.41], ["O", 0.925, 0.3889, 0.2829], ["La", 0.1736, 0.0762, 0.2807], ["Si", 0.7487, 0.1948, 0.6958], ["Si", 0.9256, 0.3501, 0.7273], ["O", 0.9848, 0.8024, 0.9025], ["O", 0.3759, 0.5155, 0.4074], ["O", 0.5184, 0.6327, 0.0565], ["O", 0.8851, 0.9958, 0.9608], ["Si", 0.3997, 0.3437, 0.9519], ["O", 0.3008, 0.0294, 0.5943], ["O", 0.2497, 0.8642, 0.9274], ["Si", 0.4657, 0.1899, 0.3719], ["Si", 0.7044, 0.4091, 0.8045], ["O", 0.7223, 0.6996, 0.1435], ["O", 0.3029, 0.6728, 0.0199], ["O", 0.8741, 0.7364, 0.6906], ["Si", 0.5493, 0.9617, 0.9906], ["Si", 0.4036, 0.0021, 0.5058], ["O", 0.4651, 0.4429, 0.2126], ["Si", 0.2884, 0.1185, 0.6932], ["Si", 0.055, 0.6464, 0.2803], ["N", 0.121, 0.6336, 0.1537], ["O", 0.0359, 0.3937, 0.6454], ["O", 0.7056, 0.3947, 0.9492], ["O", 0.6727, 0.7303, 0.9404], ["O", 0.046, 0.8221, 0.5251], ["O", 0.0456, 0.988, 0.3721], ["O", 0.3359, 0.6415, 0.2354], ["O", 0.0448, 0.4222, 0.1091], ["Si", 0.6344, 0.0636, 0.4982], ["Si", 0.3252, 0.1008, 0.9523], ["N", 0.2872, 0.0498, 0.8208], ["O", 0.8955, 0.8179, 0.1084], ["O", 0.4479, 0.0562, 1.0], ["O", 0.1632, 0.187, 0.6763], ["O", 0.728, 0.8674, 0.5887], ["Si", 0.821, 0.8622, 0.6881], ["O", 0.5307, 0.8952, 0.874], ["Si", 0.4099, 0.599, 0.9766], ["La", 0.961, 0.6219, 0.8133], ["O", 0.4684, 0.2235, 0.2391], ["Si", 0.433, 0.5548, 0.2882], ["N", 0.5882, 0.4971, 0.4962], ["Si", 0.9783, 0.3224, 0.1716], ["O", 0.4379, 0.6264, 0.8487], ["O", 0.2392, 0.3861, 0.7302], ["O", 0.2448, 0.048, 0.0508], ["O", 0.033, 0.2892, 0.8159], ["Si", 0.058, 0.5467, 0.0523], ["O", 0.365, 0.4706, 0.9931], ["O", 0.4404, 0.6528, 0.6346], ["Si", 0.7509, 0.3683, 0.0748], ["O", 0.309, 0.2403, 0.9464], ["O", 0.7563, 0.5265, 0.3615], ["O", 0.7211, 0.1117, 0.5907], ["N", 0.1411, 0.8923, 0.7233], ["Si", 0.9571, 0.8798, 0.0049], ["O", 0.9088, 0.9614, 0.6702], ["O", 0.0698, 0.9385, 0.0554], ["La", 0.0091, 0.054, 0.7771], ["O", 0.3979, 0.4317, 0.6084], ["O", 0.4132, 0.8599, 0.511], ["Si", 0.1264, 0.3149, 0.7226], ["O", 0.2477, 0.744, 0.5683], ["O", 0.669, 0.958, 0.4138], ["O", 0.6843, 0.719, 0.4366], ["Si", 0.1244, 0.7868, 0.6312], ["O", 0.6666, 0.0269, 0.9808], ["O", 0.5469, 0.622, 0.3075], ["Si", 0.6133, 0.7287, 0.0614], ["O", 0.8624, 0.8486, 0.4061]]}, "run_times": ["r²SCAN and HSE06 on the channel's crystal in our DFT code (4 atoms): 11 s on 16 vCPUs (Intel Xeon).", "melt, quench and vibrations of the glass with PET-MAD, 6 runs (114 atoms): 1,972 to 2,677 s each on 4 vCPUs (AMD EPYC).", "r²SCAN relaxation of the glass in our DFT code, 6 runs (114 atoms): 191 to 504 s each on 16 vCPUs (Intel Xeon).", "levels of the glass in our DFT code, once with HSE06 and twice with dielectric-dependent PBE0, 6 runs (114 atoms): 348 to 663 s each on 16 vCPUs (Intel Xeon).", "melt and quench of the insulator on the channel with PET-MAD, 10 runs (297 atoms): 982 to 4,004 s each on 16 vCPUs (AMD EPYC).", "r²SCAN relaxation of the stack in our DFT code, 10 runs (387 atoms): 355 to 2,331 s each on 16 vCPUs (Intel Xeon)."]}